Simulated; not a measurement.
{"material": "amorphous Ta₀.₉Al₀.₁O₂.₄ on 4H-SiC", "family": "amorphous insulators on GaN and silicon carbide", "design": {"channel": "4H-SiC", "host": "Ta", "guest": "Al", "share": 0.1, "nitrogen": 0}, "what": "one cell of amorphous Ta₀.₉Al₀.₁O₂.₄", "formula": "Al3Ta27O72", "method": "Quenched from the melt with the learned potential PET-MAD, which also gave the vibrations, and relaxed with its cell in r²SCAN (our DFT code). The gap with vibrations is from one snapshot, so its difference from the gap at rest is noisy. A gap is at Γ. It passes over one filled level for every 20 anions, and up to as many empty ones that are spread over fewer than ten atoms. The optical permittivity is from r²SCAN in VASP.", "check_against_measurements": {"summary": "Barriers for holes were compared with 18 photoemission values from three groups, mostly of simple oxides on GaN. A change of insulator within one group's values was 0.63 eV off, against 1.03 eV for predicting no change, but among the metal oxides alone it was hardly better than predicting no change. Barriers for electrons failed the same check (1.6 eV off, no better than no change), and oxynitrides, the interface's own dipole and the other properties are unchecked.", "properties": {"barrier for holes": {"bar": "missed, with an error in a change of 0.63 eV, where 0.5 was allowed and predicting no change gives 1.03", "least_change_taken_as_resolved": "0.65 eV"}}, "failed": {"barrier for electrons": "an error in a change of 1.63 eV, against a bar of 0.50 and 1.60 for predicting no change"}}, "caveats": ["The hybrid's gaps of these glasses can miss those of real films by about 2 eV either way. Silica's is 9.9 eV against a measured 8.9 (Afanas'ev and Stesmans, 2000), and MgO's barriers on GaN are 2.3 eV for holes and 0.1 for electrons, against a measured 1.2 and 2.8 (Supardan and colleagues, 2019)."], "caution": "Some of these results are doubtful; see the notes after them.", "quench_ps": 13.8, "partly_crystallised": false, "density_g_cm3": 6.702, "optical_permittivity_zz": 3.918, "gap_ev": {"r2scan": 4.165, "hse06": 5.235, "dielectric_dependent_pbe0": 6.053, "dielectric_dependent_pbe0_with_vibrations": 5.676}, "cations": {"Al": {"anions_around": 4.333, "median_bond_angstrom": 1.781}, "Ta": {"anions_around": 5.63, "median_bond_angstrom": 1.961}}, "largest_force_left_ev_angstrom": 0.027, "structure_from_learned_potential": {"lattice_angstrom": [[11.425, 0.0, 0.0], [0.0, 11.425, 0.0], [0.0, 0.0, 11.425]], "sites_fractional": [["O", 0.0531, 0.5545, 0.1778], ["Ta", 0.579, 0.4987, 0.4549], ["Ta", 0.2767, 0.9052, 0.7401], ["O", 0.1017, 0.2221, 0.2844], ["Ta", 0.3447, 0.0272, 0.9947], ["O", 0.9273, 0.0608, 0.1788], ["O", 0.5261, 0.6805, 0.9623], ["Ta", 0.6501, 0.0883, 0.1007], ["O", 0.36, 0.8687, 0.0254], ["O", 0.9353, 0.4587, 0.0024], ["Ta", 0.9334, 0.216, 0.2256], ["O", 0.2424, 0.5684, 0.6013], ["O", 0.6402, 0.6385, 0.3984], ["O", 0.0825, 0.0486, 0.4434], ["O", 0.9258, 0.8458, 0.7738], ["Ta", 0.0735, 0.558, 0.0136], ["O", 0.7532, 0.8681, 0.2976], ["O", 0.6067, 0.0313, 0.2469], ["Ta", 0.3301, 0.8794, 0.4571], ["O", 0.172, 0.4495, 0.9441], ["O", 0.3153, 0.2223, 0.2747], ["Ta", 0.6446, 0.9588, 0.4023], ["O", 0.5563, 0.7509, 0.2101], ["O", 0.8496, 0.255, 0.8826], ["O", 0.276, 0.9855, 0.5991], ["O", 0.3534, 0.7813, 0.6031], ["O", 0.0465, 0.26, 0.0863], ["O", 0.3547, 0.6403, 0.1204], ["O", 0.2894, 0.3626, 0.7097], ["O", 0.6908, 0.5479, 0.1751], ["Ta", 0.1974, 0.3158, 0.8342], ["O", 0.4502, 0.3545, 0.4462], ["Ta", 0.3134, 0.4046, 0.5368], ["O", 0.4541, 0.536, 0.3128], ["O", 0.7852, 0.6829, 0.6696], ["O", 0.2925, 0.0094, 0.3605], ["O", 0.2758, 0.2385, 0.9672], ["Ta", 0.3851, 0.6421, 0.6926], ["O", 0.4918, 0.9342, 0.4536], ["Ta", 0.8993, 0.8896, 0.1627], ["O", 0.2281, 0.0742, 0.1056], ["O", 0.0402, 0.3511, 0.7927], ["O", 0.5255, 0.3421, 0.1924], ["O", 0.7587, 0.9685, 0.068], ["O", 0.1678, 0.926, 0.87], ["Ta", 0.2033, 0.2407, 0.1261], ["Ta", 0.7075, 0.7046, 0.2461], ["O", 0.9921, 0.8641, 0.2922], ["O", 0.0809, 0.5953, 0.4203], ["Ta", 0.641, 0.6873, 0.8511], ["Ta", 0.0457, 0.8053, 0.8758], ["O", 0.7522, 0.9748, 0.7091], ["Ta", 0.7753, 0.9859, 0.8703], ["O", 0.706, 0.0885, 0.4726], ["O", 0.6937, 0.3754, 0.0187], ["Ta", 0.9699, 0.1949, 0.7818], ["O", 0.2745, 0.3957, 0.1498], ["O", 0.6994, 0.8461, 0.5189], ["Ta", 0.9615, 0.5257, 0.3279], ["O", 0.1792, 0.6982, 0.9735], ["O", 0.8318, 0.4259, 0.7405], ["O", 0.8982, 0.4635, 0.475], ["O", 0.16, 0.8218, 0.4749], ["O", 0.6688, 0.0963, 0.9202], ["Ta", 0.2037, 0.1426, 0.3994], ["Ta", 0.8119, 0.4124, 0.9127], ["O", 0.2518, 0.4368, 0.3911], ["O", 0.5498, 0.6638, 0.7159], ["Al", 0.0234, 0.8998, 0.4415], ["O", 0.8756, 0.3869, 0.2359], ["Ta", 0.8408, 0.5284, 0.6196], ["Ta", 0.8277, 0.8428, 0.62], ["O", 0.8949, 0.1932, 0.3793], ["Al", 0.8564, 0.1162, 0.5057], ["Ta", 0.1078, 0.675, 0.5667], ["Ta", 0.6903, 0.3869, 0.1923], ["O", 0.3478, 0.5835, 0.8417], ["O", 0.3601, 0.0264, 0.8301], ["O", 0.9265, 0.053, 0.8664], ["O", 0.9603, 0.7729, 0.5344], ["Ta", 0.3525, 0.7035, 0.9722], ["O", 0.1491, 0.7715, 0.7186], ["O", 0.8585, 0.6409, 0.3236], ["Ta", 0.3823, 0.3832, 0.2738], ["O", 0.9839, 0.6514, 0.9064], ["O", 0.6802, 0.4851, 0.5799], ["O", 0.0014, 0.5827, 0.649], ["O", 0.8154, 0.7468, 0.1247], ["Al", 0.4282, 0.6759, 0.2497], ["O", 0.3534, 0.7602, 0.3508], ["O", 0.6672, 0.3969, 0.3594], ["O", 0.7334, 0.5638, 0.8874], ["O", 0.9, 0.9685, 0.5202], ["O", 0.1359, 0.1623, 0.7943], ["O", 0.7476, 0.2118, 0.1627], ["O", 0.9905, 0.8665, 0.0245], ["O", 0.3781, 0.7907, 0.8111], ["O", 0.4464, 0.5217, 0.5785], ["O", 0.7125, 0.8289, 0.8859], ["O", 0.4837, 0.0876, 0.0545], ["O", 0.246, 0.2449, 0.5203], ["O", 0.9095, 0.1825, 0.6337]]}, "structure_after_r2scan": {"lattice_angstrom": [[11.492, -0.287, 0.247], [-0.287, 11.741, -0.305], [0.247, -0.305, 11.255]], "sites_fractional": [["O", 0.0471, 0.5645, 0.1728], ["Ta", 0.5779, 0.5039, 0.4559], ["Ta", 0.2862, 0.9042, 0.7418], ["O", 0.1027, 0.21, 0.2815], ["Ta", 0.3503, 0.0062, 0.0006], ["O", 0.9161, 0.0602, 0.1927], ["O", 0.5207, 0.6829, 0.946], ["Ta", 0.6503, 0.0749, 0.1126], ["O", 0.36, 0.8565, 0.0393], ["O", 0.9202, 0.4742, 0.9923], ["Ta", 0.9343, 0.215, 0.2322], ["O", 0.2381, 0.5786, 0.5957], ["O", 0.6397, 0.6395, 0.3997], ["O", 0.0904, 0.0445, 0.4427], ["O", 0.9326, 0.8594, 0.7798], ["Ta", 0.0627, 0.572, 0.0071], ["O", 0.7556, 0.8601, 0.3011], ["O", 0.6144, 0.0197, 0.262], ["Ta", 0.3333, 0.8862, 0.453], ["O", 0.1621, 0.4656, 0.9444], ["O", 0.3153, 0.2232, 0.2632], ["Ta", 0.6518, 0.9502, 0.4138], ["O", 0.5673, 0.7299, 0.2008], ["O", 0.8268, 0.2567, 0.8691], ["O", 0.284, 0.9854, 0.6055], ["O", 0.351, 0.7876, 0.5993], ["O", 0.044, 0.2589, 0.0902], ["O", 0.3524, 0.6345, 0.1162], ["O", 0.275, 0.376, 0.7041], ["O", 0.7068, 0.5366, 0.178], ["Ta", 0.1863, 0.327, 0.8347], ["O", 0.4444, 0.3608, 0.4399], ["Ta", 0.3059, 0.4098, 0.534], ["O", 0.4523, 0.5366, 0.3083], ["O", 0.784, 0.6879, 0.6779], ["O", 0.3058, 0.0132, 0.3612], ["O", 0.2652, 0.2649, 0.9608], ["Ta", 0.3807, 0.6526, 0.6865], ["O", 0.4969, 0.9339, 0.4661], ["Ta", 0.8964, 0.8903, 0.1708], ["O", 0.2323, 0.083, 0.0885], ["O", 0.0262, 0.3498, 0.8102], ["O", 0.5275, 0.3383, 0.1898], ["O", 0.7572, 0.957, 0.0764], ["O", 0.1841, 0.9264, 0.8847], ["Ta", 0.2026, 0.2439, 0.1208], ["Ta", 0.7135, 0.6924, 0.2423], ["O", 0.9958, 0.8675, 0.2898], ["O", 0.0797, 0.5966, 0.4145], ["Ta", 0.6445, 0.6788, 0.8348], ["Ta", 0.048, 0.8114, 0.8754], ["O", 0.76, 0.9682, 0.7211], ["Ta", 0.7845, 0.9715, 0.8856], ["O", 0.7153, 0.0802, 0.4838], ["O", 0.6901, 0.3704, 0.0169], ["Ta", 0.9628, 0.1923, 0.79], ["O", 0.275, 0.3953, 0.1535], ["O", 0.7005, 0.8414, 0.5274], ["Ta", 0.9564, 0.529, 0.3214], ["O", 0.1761, 0.7041, 0.9736], ["O", 0.8374, 0.4232, 0.7254], ["O", 0.8927, 0.4686, 0.4721], ["O", 0.1643, 0.8248, 0.4688], ["O", 0.6735, 0.0748, 0.9328], ["Ta", 0.2091, 0.141, 0.3903], ["Ta", 0.8036, 0.4125, 0.9003], ["O", 0.2453, 0.4325, 0.3905], ["O", 0.5457, 0.6744, 0.7042], ["Al", 0.0293, 0.8983, 0.4423], ["O", 0.8789, 0.3822, 0.2377], ["Ta", 0.8371, 0.5325, 0.6185], ["Ta", 0.829, 0.8442, 0.6232], ["O", 0.8997, 0.201, 0.3914], ["Al", 0.8662, 0.1093, 0.5071], ["Ta", 0.1097, 0.6811, 0.5601], ["Ta", 0.6935, 0.377, 0.1889], ["O", 0.3386, 0.586, 0.8307], ["O", 0.3821, 0.0172, 0.8369], ["O", 0.924, 0.0644, 0.8876], ["O", 0.9668, 0.7786, 0.5376], ["Ta", 0.3506, 0.6984, 0.971], ["O", 0.1483, 0.7815, 0.7178], ["O", 0.8601, 0.6424, 0.3284], ["Ta", 0.3848, 0.3834, 0.2709], ["O", 0.9802, 0.6641, 0.9002], ["O", 0.6734, 0.497, 0.5832], ["O", 0.9965, 0.5962, 0.6441], ["O", 0.8276, 0.7406, 0.1245], ["Al", 0.4304, 0.6693, 0.2446], ["O", 0.3641, 0.7664, 0.3439], ["O", 0.664, 0.4006, 0.3594], ["O", 0.709, 0.5441, 0.868], ["O", 0.9017, 0.9644, 0.5172], ["O", 0.13, 0.1738, 0.7899], ["O", 0.7451, 0.208, 0.1672], ["O", 0.9875, 0.879, 0.0246], ["O", 0.3747, 0.7887, 0.8108], ["O", 0.4388, 0.5268, 0.573], ["O", 0.7203, 0.8135, 0.8883], ["O", 0.4857, 0.0692, 0.0712], ["O", 0.2457, 0.2458, 0.5132], ["O", 0.9172, 0.1727, 0.638]]}, "notes_on_the_results": {"known_limit": "Against 12 measured cases on GaN and SiC, ten of this method's conduction edges were within about 0.8 eV, as often high as low. MgO's was about 3 eV too low, and that of an oxide of Al and Ti 1.5 eV too high. So a change in the barrier for electrons between insulators was no better than predicting none. "}, "run_times": ["r²SCAN and HSE06 on the channel's crystal in our DFT code (8 atoms): 8 s on 16 vCPUs (Intel Xeon).", "melt, quench and vibrations of the glass with PET-MAD, 6 runs (102 atoms): 797 to 1,451 s each on 4 vCPUs (AMD EPYC, Intel Xeon).", "r²SCAN relaxation of the glass in our DFT code, 6 runs (102 atoms): 92 to 294 s each on 16 vCPUs (AMD EPYC).", "levels of the glass in our DFT code, once with HSE06 and twice with dielectric-dependent PBE0, 6 runs (102 atoms): 207 to 438 s each on 16 vCPUs (AMD EPYC, Intel Xeon).", "melt and quench of the insulator on the channel with PET-MAD, 10 runs (275 atoms): 552 to 1,570 s each on 16 vCPUs (AMD EPYC, Intel Xeon).", "r²SCAN relaxation of the stack in our DFT code, 10 runs (371 atoms): 209 to 370 s each on 16 vCPUs (AMD EPYC, Intel Xeon)."]}